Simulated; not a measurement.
{"formula": "HoCu3Mn4O12", "space_group": "Im-3", "property": "magnetic ground state among collinear orders", "method": {"name": "r²SCAN+U (U = 3 eV on Cu and 1.7 eV on Mn)", "program": "our DFT code", "known_error": "On oxides and halides with a U in our tests, it told rightly whether a magnet has a net moment or is an antiferromagnet in 158 of 184, missed measured ordered moments by 0.3 μB on average, and gave an order to 10 of 11 that really have none. Its competing phases and elements may have used one too. Put on one zero, their energies agreed within 0.13 meV per atom in nine of ten, but about one magnetic run in fifty ended in another state."}, "notes": ["The moments are spins alone, and a site's is that within a sphere whose radius is about 0.4 of its atom's shortest bond.", "The polarisation is averaged over about 0.1 eV.", "Ho is calculated as trivalent, with its 4f electrons held in the core, so their moment and levels are left out. Its PAW file is pslibrary's, regenerated with an added f projector that was set by agreement with VASP."], "caution": "Some of these results are doubtful; see the notes after them.", "values": {"magnetic_order_without_4f_moments": "ferrimagnetic", "kind_of_order_is_decided_in_this_method": true, "net_moment_without_4f_moments_μB_per_formula_unit": 10.0, "magnetisation_without_4f_moments_T": 0.61, "site_moments_without_4f_moments_μB": {"Cu": -0.67, "Mn": 2.87, "O": -0.09}, "spin_polarisation_at_fermi_level_percent_without_4f_moments": 100, "whole_band_gap_of_the_insulating_spin_eV": 2.46, "list_of_orders": [{"order": "the ground state's order (spins opposed in all of the Cu–Mn pairs at 3.15 Å and none of the Mn–Mn pairs at 3.64 Å)", "energy_meV_per_magnetic_atom": -51}, {"order": "spins opposed in 2/3 of the Cu–Mn pairs at 3.15 Å and none of the Mn–Mn pairs at 3.64 Å", "energy_meV_per_magnetic_atom": -33}, {"order": "spins opposed in 1/3 of the Cu–Mn pairs at 3.15 Å and none of the Mn–Mn pairs at 3.64 Å", "energy_meV_per_magnetic_atom": -16.2}, {"order": "parallel spins", "energy_meV_per_magnetic_atom": 0}, {"order": "spins opposed in half of the Cu–Mn pairs at 3.15 Å and all of the Mn–Mn pairs at 3.64 Å", "energy_meV_per_magnetic_atom": 53}]}, "structure": {"cell": {"a": 7.251}, "sites": [["Ho", "2a", 0, 0, 0], ["Cu", "6b", 0, 0.5, 0.5], ["Mn", "8c", 0.25, 0.25, 0.25], ["O", "24g", 0, 0.1777, 0.2967]], "relaxed_in": "r²SCAN+U (U = 3 eV on Cu and 1.7 eV on Mn)", "starting_structure": "a calculated one from the Materials Project"}, "ground_state": {"method": "r²SCAN+U", "program": "our DFT code", "energy_above_hull_meV_per_atom": 6}, "notes_on_the_results": {"notes": ["By their coarse meshes of k-points, the list's energies can be several meV off.", "Spins are opposed in all of the Cu–Mn pairs at 3.14 Å and in none of the Cu–Cu pairs at 3.63 Å. The pairs that O bridges at over 140° are Mn–O–Mn at 3.63 Å (142°), all parallel.", "This is the lowest state found from 15 collinear starts. The list's distances and energies, per Cu or Mn atom, are from rougher runs with fewer k-points, on the structure relaxed from parallel spins. With the two compared states relaxed and with the full k-points, this state lies 52 meV per Cu or Mn atom below parallel spins. The list leaves out further states, from −13.9 up.", "The electrons with a U may settle in several states, and this is the lowest that a search found in this cell.", "The ground state's Fermi level lies about 0.6 eV above a gap of about 0.4 eV, with 1 electron between them for every 20 atoms. It is a half-metal, with its gap in the minority spin.", "The crystal comes out as a metal with its U, which suits insulators: a U favours moments, and an order of charges or orbitals that would open a gap can be missed."]}}